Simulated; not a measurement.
{"formula": "Au2Se", "space_group": "Pn-3m", "property": "electric field gradients and quadrupole couplings", "method": {"name": "r²SCAN+rVV10", "program": "dft", "known_error": "These runs use's own PAW data, which differ from the ground state's."}, "notes": ["The gradients are for atoms at rest. Vzz is the tensor's principal value of largest size. A coupling is the size of eQVzz/h, for the isotope's tabulated quadrupole moment Q (Stone, IAEA, INDC(NDS)-0833, 2021).", "Spin–orbit coupling is left out, which can move the gradients at and beside Au. In our tests it moved some heavy elements' by next to nothing, and Bi's in Bi₂Se₃ by over half.", "The remaining notes are on the crystal's structure and ground state.", "The gap in r²SCAN+rVV10 is typically 20 to 30% too narrow, by our tests.", "With spin–orbit coupling a gap in r²SCAN+rVV10 is usually too narrow, so it needn't be nearer the real one than the gap without."], "caution": "The crystal's structure or ground state is in some doubt; see the notes after the results.", "values": {"sites": {"Au": {"Vzz_1e21_V_per_m2": -47.5, "asymmetry": 0.0, "Vzz_axis": "along ⟨111⟩ (towards a neighbouring Se)", "isotope": "197Au", "quadrupole_coupling_size_MHz": 628, "highest_NQR_line_MHz": 314}, "Se": {"Vzz_1e21_V_per_m2": 0.0}}}, "structure": {"origin_choice": 2, "cell": {"a": 5.503}, "sites": [["Au", "4b", 0, 0, 0], ["Se", "2a", 0.25, 0.25, 0.25]], "relaxed_in": "r²SCAN+rVV10", "starting_structure": "a calculated one from the Alexandria database"}, "ground_state": {"method": "r²SCAN+rVV10", "program": "dft", "energy_above_hull_meV_per_atom": 166, "magnetic_order": "none"}, "notes_on_the_results": {"notes": ["Among the atoms of Au, Vzz lies along 4 different directions.", "By Löwdin's projections in the DFT code, Au's d orbitals hold 9.73 electrons, and dxy + dx²−y² − (dxz + dyz)/2 − dz² is +0.22, with z along the axis of Vzz. These counts move charge from anions to cations, so they compare only between sites with like neighbours, and to about 0.03 electron. A positive imbalance makes Vzz more positive, but uneven p orbitals, which aren't counted, often outweigh it.", "The gradient at Au is less sure than the known error says. Those of linear gold(I) were 11 to 38% too small, and those of square-planar gold(III) up to 1.9 mm/s off, most of all where the measured one is near zero.", "The remaining notes are on the crystal's structure and ground state.", "Another structure of this formula, one built by analogy with a form of Ag₂Se, in space group Pnma, lies 38 meV per atom below the crystal."]}, "run_times": {"this_property": ["r²SCAN+rVV10 single point with electric field gradients (6 atoms, 256 k-points): 4 s on 4 vCPUs (AMD EPYC).", "r²SCAN+rVV10 single point (6 atoms, 256 k-points): 11 s on 4 vCPUs (AMD EPYC).", "Together these used 60 vCPU-seconds."]}}